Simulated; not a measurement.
{"formula": "Y5Mg", "space_group": "P4/mmm", "property": "orbital make-up of the electronic states", "method": {"name": "r²SCAN, with Löwdin's projections of the states", "program": "our DFT code", "known_error": "In our tests on 61 crystals, our DFT code and VASP agreed within 0.05 eV on a centre and 1 point on a share nine times in ten, but another choice of orbitals often changes a share by 10 to 60% of itself, and typically moves a centre by 0.1 eV, or by 0.3 for an early metal's d and 0.7 for a metal's p."}, "notes": ["Our DFT code projects the states on free atoms' orbitals, made orthogonal by Löwdin's method, and our own script averages over energy, so counts and shares are approximate.", "The remaining notes are on the crystal's structure and ground state.", "r²SCAN can give a metal moments that are too large, or that the real one lacks, and can choose the wrong order."], "caution": "The crystal's structure or ground state is in some doubt; see the notes after the results.", "values": {"filled_shells": null, "shares_at_the_fermi_level_percent": null}, "structure": {"cell": {"a": 3.753, "c": 13.428}, "sites": [["Y", "1a", 0, 0, 0], ["Y", "2g", 0, 0, 0.3525], ["Y", "2h", 0.5, 0.5, 0.1743], ["Mg", "1d", 0.5, 0.5, 0.5]], "relaxed_in": "r²SCAN", "starting_structure": "a calculated one from the Alexandria database"}, "ground_state": {"method": "r²SCAN", "program": "our DFT code", "energy_above_hull_meV_per_atom": 34, "magnetic_order": "antiferromagnetic", "kind_of_order_is_decided_in_this_method": false}, "notes_on_the_results": {"notes": ["A run for this analysis departs from the ground state's: the energy differs by over 25 meV per atom and a moment differs by 0.32 μB. So one of the two isn't converged, or they are in different states. For that reason its figures, which follow, don't count as the crystal's values. Filled states per atom, of the shells that this analysis covers, with their centre, and in brackets their mean energies around the 10% and the 90% mark: Y 4d, 2.1 electrons at −0.89 eV (−2.14 to −0.16). Energies are from the Fermi level, and states are counted down to −17 eV. A shell may have gaps between its marks, and a little weight in a distant band can pull either one far out. The d shell of Y is wide enough to take in part of its neighbours' states, so its count can be too high.", "A run for this analysis departs from the ground state's: the energy differs by over 25 meV per atom and a moment differs by 0.32 μB. So one of the two isn't converged, or they are in different states. For that reason its figures, which follow, don't count as the crystal's values. States at the Fermi level, per eV and per atom of each element: Y 4d 1.013. So the states there are 82% Y 4d and 18% in other orbitals. The d shell of Y is wide enough to take in part of its neighbours' states, so its share can be too high. All the states, of both spins, per eV and atom: 1.030 at the Fermi level. Below it they average 1.409 over 0.3 eV and 1.087 over 1.5 eV, and above it 1.658 and 1.215. Within 1.5 eV of the Fermi level, and averaged over about 0.1 eV, that density is highest (1.73) at +0.10 eV, and stays above half of that from −0.97 to +1.13 eV. It is lowest (0.76) at −1.40 eV.", "The remaining notes are on the crystal's structure and ground state.", "The magnetic order is undecided, since the lowest states are too close to rank with confidence.", "Against the structure on which the magnetic orders were first compared, the lowest one's relaxation strains the crystal by up to 1.7% and shifts atoms by up to 0.08 Å."]}, "run_times": {"this_property": ["Our DFT code, r²SCAN single point with density of states, 4 runs (6 atoms, 1,620-point k-mesh for the density of states, spin-polarised): from 72 s (300 k-points) to 2.5 min (784 k-points) on 16 vCPUs (AMD EPYC), summing to 6.9 min."]}}